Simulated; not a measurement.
{"material": "amorphous Al₅₉Mg₂₂Si₁₉ oxide", "family": "silicate, aluminate and oxynitride glasses", "design": {"Al": 59, "Mg": 22, "Sr": 0, "La": 0, "Y": 0, "Sc": 0, "Ta": 0, "Ti": 0, "nitrogen": 0}, "nominal_atomic_percent": {"Al": 23.74, "Mg": 8.85, "Si": 7.65, "O": 59.76}, "method": "A learned potential (a NEP fitted to r²SCAN) cooled 16 melts of about 400 atoms from 3478 K at 7 K/ps in LAMMPS. Anions were kept from pairing in the melts, and any percentage of N in the name is of the anions. The densities and neighbours are the potential's, at 300 K, over the 16 that stayed amorphous. The mean coordination counts the anions around a cation, which lie within 2.4 Å of Al, 2.7 Å of Mg and 2.1 Å of Si. The neighbours are counted in the same way. The rest are means over small cells, which the potential quenched faster. r²SCAN in the DFT code relaxed the atoms without spin, in a cell whose volume the potential had set, and HSE06 was run on the result. A gap lies between a cell's highest filled and lowest empty levels at Γ, so tail and defect states count. The formation energy is from the elements' crystals and O₂ and N₂ molecules, with no correction. The quench is many orders of magnitude faster than any real melt's, and the glass has no hydrogen or pores, so a deposited film may be denser or lighter. This composition may crystallise or unmix when it is really melted.", "check_against_measurements": {"summary": "This method's density was compared with 56 measurements on bulk silicate, aluminate and oxynitride glasses, of which 23 were new after the potential's last refit. It was 4% low on average and 11% low at worst, in the only glass with Ta, and a change between two glasses was off by 3.7% (root mean square). Only one glass had Ti, and every one with nitrogen also had Mg, Sr, Sc, Y or La. The number density is the same quantity over the known mean mass, so it has the same errors. No deposited film was compared, and nor was any gap, formation energy or coordination number.", "properties": {"density": {"bar": "met", "least_change_taken_as_resolved": "8%"}, "number density": {"bar": "met", "least_change_taken_as_resolved": "8%"}}}, "density_g_per_cm3": {"mean": 2.762, "standard_error": 0.008}, "atoms_per_nm3": {"mean": 82.084, "standard_error": 0.253}, "mean_coordination": {"mean": 4.355, "standard_error": 0.009}, "formation_energy_ev_per_atom": {"mean": -3.04, "standard_error": 0.004}, "r2scan_gap_ev": {"mean": 4.064, "standard_error": 0.124}, "hse06_gap_ev": {"mean": 5.159, "standard_error": 0.125}, "each_glass_density_g_per_cm3": [2.778, 2.752, 2.767, 2.792, 2.745, 2.797, 2.776, 2.802, 2.747, 2.738, 2.711, 2.833, 2.713, 2.722, 2.773, 2.75], "neighbours": {"Al": {"O": {"number": 4.273, "distance_angstrom": 1.806}}, "Mg": {"O": {"number": 4.882, "distance_angstrom": 2.102}}, "Si": {"O": {"number": 4.0, "distance_angstrom": 1.634}}}, "small_cells": {"asked": 6, "relaxed": 6, "with_hse06": 6, "whose_relaxation_ended_early": 0, "with_crystalline_order": 0}, "run_times": ["a learned potential's quench at 7 K/ps in LAMMPS, 4 melts to a run, 4 runs (398 to 402 atoms): 2,803 to 4,567 s each on 4 vCPUs (AMD EPYC, Intel Xeon).", "a learned potential's quench of 6 small cells in LAMMPS (77 atoms): 204 s on 4 vCPUs (AMD EPYC).", "r²SCAN relaxation, 6 runs (77 to 82 atoms): 13 to 45 s each on 16 vCPUs (AMD EPYC, Intel Xeon).", "r²SCAN single point, 6 runs (77 to 82 atoms): 5 to 14 s each on 16 vCPUs (AMD EPYC, Intel Xeon).", "HSE06 single point, 6 runs (77 to 82 atoms): 15 to 45 s each on 16 vCPUs (AMD EPYC, Intel Xeon)."]}